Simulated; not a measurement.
{"formula": "NH4AgMoS4", "space_group": "I-4", "property": "surface energy and band edges", "of": {"face": "(3 0 1)", "terminations": ["S, with Ag at 0.17 Å, S at 0.41 Å and HMo at 1.38 Å beneath it as cut", "S, with H at 0.41 Å and NH at 1.31 Å beneath it as cut"]}, "method": {"name": "r²SCAN+rVV10 on a slab", "program": "dft"}, "notes": ["The cut isn't flat, but goes round some atoms.", "The slab's two sides differ, so its energy and stress are their means, and any pair of numbers is in the order of the terminations.", "The slab is bare and stoichiometric. A learned potential (PET-OMat) chose its cut.", "The remaining notes are on the crystal's structure and ground state.", "r²SCAN+rVV10 puts Cu's and Ag's filled d levels too high, so such a compound's gap is typically 0.6 to 1.1 eV too narrow, and can close."], "caution": "Some of these results are doubtful; see the notes after them.", "structure": {"cell": {"a": 7.889, "c": 5.778}, "sites": [["Ag", "2a", 0, 0, 0], ["Mo", "2b", 0, 0, 0.5], ["N", "2c", 0, 0.5, 0.25], ["H", "8g", 0.0444, 0.4022, 0.3506], ["S", "8g", 0.121, 0.7976, 0.7069]], "relaxed_in": "r²SCAN+rVV10", "starting_structure": "a calculated one from the Materials Project", "slab": {"atoms": 88, "thickness_A": 19.1, "surface_cell": {"a": 7.89, "b": 10.31, "gamma": 67.5}}}, "values": {"mean_surface_energy_J_per_m2": null, "ionisation_energy_eV": null, "electron_affinity_eV": null}, "ground_state": {"method": "r²SCAN+rVV10", "program": "dft", "energy_above_hull_meV_per_atom": 56, "magnetic_order": "none"}, "notes_on_the_results": {"notes": ["As cut, the slab has an electric field inside, from a polar cut or from charge that passes between its sides, and it wasn't relaxed. Another termination of this face needn't have one. Such a field tilts a slab's levels, and makes its energy depend on its thickness. So its figures are unreliable, and none is given as a value.", "The cut breaks 2.7 Ag–S (2.52 Å) bonds per nm², besides 1.3 Ag–Mo (2.89 Å) contacts and 4.0 H···S (2.57 Å) hydrogen bonds, for the two new faces together."], "on_the_method": {"known_error": "None applies, since it gives no value."}}, "run_times": {"this_property": ["The learned potential PET-OMat, first guess at the structure, which DFT may not use (11 atoms): 12 s on 4 vCPUs (AMD EPYC).", "The learned potential PET-OMat, screening and relaxations of candidate slabs, 4 runs (at most 128 atoms): from 4.3 min (1 face) to 8.4 min (12 faces) on 16 vCPUs (AMD EPYC), summing to 24 min.", "r²SCAN+rVV10 relaxation in a fixed cell, 2 runs (9 k-points, cell with vacuum): 23 s (55 atoms, 4 steps) and 27 s (33 atoms, 6 steps) on 16 vCPUs (AMD EPYC).", "r²SCAN+rVV10 single point, 11 runs: from 12 s (33 atoms, 12 k-points, cell with vacuum) to 3.1 min (88 atoms, 50 k-points, cell with vacuum) on 16 vCPUs (AMD EPYC), summing to 13 min.", "r²SCAN+rVV10 single point, 5 runs: from 13 s (11 atoms, 66 k-points) to 20 s (33 atoms, 6 k-points, cell with vacuum) on 4 vCPUs (AMD EPYC), summing to 79 s.", "r²SCAN+rVV10 single point with band energies (55 atoms, 12 k-points, bands at 22 k-points, cell with vacuum): 53 s on 16 vCPUs (AMD EPYC).", "r²SCAN+rVV10 single point with band energies, 2 runs (11 atoms, bands at 1 k-point): 8 s (45 k-points) and 11 s (5×5×5 k-mesh) on 4 vCPUs (AMD EPYC).", "HSE06 single point with band energies (11 atoms, 5×5×5 k-mesh, bands at 4 k-points): 19 s on 16 vCPUs (AMD EPYC).", "HSE06 single point (33 atoms, 6 k-points, cell with vacuum): 39 s on 16 vCPUs (AMD EPYC).", "Together these used 11 vCPU-hours.", "These runs were for 4 cuts of its faces together."]}}